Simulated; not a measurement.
{"formula": "SmOs2Si2", "space_group": "I4/mmm", "property": "optical response and colour of a metal", "method": {"name": "r²SCAN", "program": "our DFT code", "known_error": "In our tests on 21 metals, its reflectance near 633 nm missed the measured one by 4 percentage points in the median, but by 19 to 28 in copper, TiN and AuAl₂, and in an earlier test by 38 in VN."}, "notes": ["The spectrum is that of independent particles, without local fields or spin–orbit coupling. The free electrons' damping isn't calculated, but taken as 0.1 eV. The transitions between bands are smeared by 0.1 eV, and their lifetimes, which would smooth peaks and dips, are left out.", "A reflectance is a flat surface's at normal incidence, and the colour is that of its mirror reflection in daylight. They and ε are means over polarisations. The film is free-standing and has that mean ε, and the sunlight is AM1.5G. The sphere is far smaller than the wavelength, and a value for a range is a mean over photon energy.", "The 4f electrons of Sm are held in the core, so every transition from or to them is missing.", "The lowest plasmon is taken as the first energy at which ε₁ rises through zero with an ε₂ under 2, or under 5 if that zero is sharp. The strongest peak of energy loss can lie far higher. Over 8 eV ε₁ often grazes zero, so the plasmon can be many eV wide, and another zero could have counted. Its energy hasn't been tested against measurement.", "The remaining notes are on the crystal's structure and ground state.", "Sm is calculated as trivalent, with its 4f electrons held in the core, so their moment and levels are left out. Its PAW file is pslibrary's, regenerated with an added f projector that was set by agreement with VASP.", "The ground state's values with spin–orbit coupling are our DFT code's without it, plus the changes that VASP finds in r²SCAN, since our DFT code can't add it with our PAW files that hold 4f electrons in the core."], "values": {"unscreened_plasma_energy_of_free_electrons_eV": 4.82, "least_unscreened_plasma_energy_over_polarisations_eV": 4.21, "polarisation_of_plasmon_and_onset": "along c", "lowest_plasmon_eV": 19.38, "interband_onset_eV": null, "reflectance_percent": {"450 nm": 37, "550 nm": 38, "633 nm": 41, "650 nm": 42}, "permittivity_at_633_nm": {"ε1": 1.5, "ε2": 9.5}, "interband_ε2": {"0.5 eV": 46, "0.75 eV": 30, "1 eV": 20, "1.25 eV": 14, "1.5 eV": 12, "2 eV": 8.8, "3 eV": 10, "5 eV": 10}, "colour_CIELAB": {"L*": 68, "a*": 2, "b*": 1, "C*": 2}, "sunlight_absorbed_by_an_opaque_piece_percent": 48, "daylight_through_a_10_nm_film_percent": 43, "width_of_hyperbolic_range_eV": 0.0, "absorption_of_a_small_sphere_in_water_um2_per_um3": {"400 to 700 nm": 18, "700 to 1350 nm": 8.9}, "mean_interband_ε2_from_800_to_2500_nm": 23}, "structure": {"cell": {"a": 4.184, "c": 9.742}, "sites": [["Sm", "2a", 0, 0, 0], ["Os", "4d", 0, 0.5, 0.25], ["Si", "4e", 0, 0, 0.3681]], "relaxed_in": "r²SCAN", "starting_structure": "a calculated one from the Materials Project"}, "ground_state": {"method": "r²SCAN", "program": "our DFT code", "energy_above_hull_meV_per_atom": 0, "magnetic_order_without_4f_moments": "none"}, "notes_on_the_results": {"notes": ["The free electrons' plasma energy is 4.82 eV (4.2 across c and 5.8 along c). The plasmon is given for light polarised along c, where the crystal conducts best. That polarisation's ε₁ first rises through zero at 2.40 eV, but with an ε₂ of 6.4 that is too damped to count as a plasmon. The lowest zero that is sharp, or has little loss, is the plasmon at 19.38 eV.", "Up to 8 eV, the mean ε₂ of the transitions between bands has local peaks of 11 at 2.8 eV and 12 at 4.8 eV. For light polarised along c, the ε₂ of the transitions between bands is already over 1 at 0.3 eV, the lowest energy that is looked at, so no onset is given. A clear window, in which it stays under 1 just above the plasmon, is looked for only where the plasmon lies under 5 eV.", "At 633 nm, by axis, ε is 3.5 + 9.9i across c and −2.7 + 8.6i along c. Depending on the polarisation, it reflects 37% across c and 48% along c, a contrast of 11 points.", "Between 0.5 and 5 eV, a small sphere of it in water absorbs with its most prominent peak at 3.08 eV, where its cross-section for each volume is 22 μm² per μm³ and ε is 2.7 + 11i for the polarisation that absorbs most. By 5 eV that cross-section has risen further, to 41. The sphere's plasmon needs ε₁ near −3.5 and a small ε₂.", "From 1.61 eV to 2.40 eV, ε₁ is negative for one polarisation and positive for another, and that is the widest of several such stretches. But to count as hyperbolic it has to be larger in size than ε₂ in both, and no such range is 0.05 eV wide. Within that stretch it comes nearest at 1.94 eV, where ε is 3.4 + 10i across c and −2.9 + 8.6i along c."]}, "run_times": {"this_property": ["Our DFT code, r²SCAN single point with independent-particle optics (5 atoms, 864 k-points, 41 empty bands): 2.5 min on 4 vCPUs (AMD EPYC)."]}}